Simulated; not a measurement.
{"formula": "Na14Mn2O9", "space_group": "P-3", "property": "magnetic ordering temperature, exchange couplings and magnons", "method": {"name": "r²SCAN+U (U = 1.7 eV on Mn) fit to collinear orders' energies, with a classical Monte Carlo", "program": "The DFT code and UppASD 6.0.2", "known_error": "On oxides and fluorides with a U it was mostly too low, and came within a quarter of the measured ordering temperature for 7 of 9 in our first test but only 1 of 11 in a second, where it gave 0.1 to 2 times the measured one, and it was far too high for a ferromagnetic iodide."}, "notes": ["The couplings are from the energies of collinear orders, with the relaxed crystal held. 13 runs were made, in cells of up to 50 atoms. The k-meshes have 12 to 24 points.", "The Curie–Weiss temperature is much rougher than an ordering temperature, and can have the wrong sign where couplings compete.", "A coupling's neighbours are the number of such pairs that an atom of its first site has, on average.", "With the same couplings, quantum spins S would have mean-field and Curie–Weiss temperatures (S + 1)/S times as large as these classical ones.", "With a U the couplings and magnons may still be too strong. Classical spins order too low, which can hide that in the temperature.", "The remaining notes are on the crystal's structure and ground state.", "In our tests on oxides of divalent Mn or Ni, the gap in r²SCAN with a U was mostly too narrow, by up to 1.8 eV.", "r²SCAN+U can choose the wrong magnetic order, or give one to a crystal that really has none."], "structure": {"cell": {"a": 6.625, "c": 9.287}, "sites": [["Na", "2c", 0, 0, 0.2522], ["Na", "6g", 0.0398, 0.36, 0.0912], ["Na", "6g", 0.0663, 0.6901, 0.4088], ["Mn", "2d", "1/3", "2/3", 0.7379], ["O", "1a", 0, 0, 0], ["O", "2d", "1/3", "2/3", 0.9615], ["O", "6g", 0.0525, 0.6953, 0.6625]], "relaxed_in": "r²SCAN+U (U = 1.7 eV on Mn)", "starting_structure": "a measured one from the Crystallography Open Database"}, "values": {"curie_temperature_K": 6.4, "mean_field_temperature_K": 8.3, "curie_weiss_temperature_K": 8.3, "model_keeps_the_order": true, "magnon_bandwidth_meV": 1.2, "spin_wave_stiffness_meV_Å2": 5.3, "exchange_stiffness_pJ_per_m": 0.06, "mean_spins_with_what_they_induce_μB": {"Mn": 5.0}, "chief_couplings": [{"pair": "Mn–Mn", "distance_Å": 5.84, "neighbours": 3, "J_meV": 0.29}, {"pair": "Mn–Mn", "distance_Å": 6.19, "neighbours": 3, "J_meV": 0.23}, {"pair": "Mn–Mn", "distance_Å": 6.63, "neighbours": 6, "J_meV": 0.1}, {"pair": "Mn–Mn", "distance_Å": 8.83, "neighbours": 3, "J_meV": -0.01}]}, "ground_state": {"method": "r²SCAN+U", "program": "dft", "energy_above_hull_meV_per_atom": 0, "magnetic_order": "ferromagnetic"}, "notes_on_the_results": {"notes": ["They are fitted to E = −Σ J e·e over pairs of unit vectors, so a positive J favours parallel spins. There are 6 couplings, out to 9.3 Å, which take in those of longer bonds. Of the couplings, 2 are too small to tell from none, and taken as none. The fit misses the energies by 0.02 meV per spin, where those energies span 1.5 meV per spin.", "All of one atom's couplings add up to: Mn +2.14 meV.", "In the model this order is stable against every small turn, so no spiral, canting or other order lies lower.", "The magnons are from linear spin-wave theory without anisotropy. Their stiffness is the geometric mean of three principal values that run from 4.8 to 6.5 meV Å²."]}, "run_times": {"this_property": ["r²SCAN+U single point, 2 runs (25 atoms, 24 k-points, spin-polarised): 16 to 23 s each on 4 vCPUs (AMD EPYC).", "r²SCAN+U single point, 11 runs (50 atoms, 12 k-points, spin-polarised): 10 to 27 s each on 16 vCPUs (AMD EPYC), summing to 2.8 min.", "UppASD, classical Heisenberg Monte Carlo temperature scan with the model's ground state and spin waves (2 spins and 15 couplings per cell, supercells of some thousands of spins): 30 s on 16 vCPUs (AMD EPYC).", "Together these used 55 vCPU-minutes."]}}